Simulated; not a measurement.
{"formula": "C4H12N12Na2O6", "space_group": "C2/m", "property": "Bader charges", "method": {"name": "r²SCAN+rVV10, with Bader's analysis of the density", "program": "our DFT code", "known_error": "In our tests on over 100 crystals, our DFT code's and VASP's mean charges of an element differed by 0.01 e in the median, and by about 0.3 e at most, in perchlorates, where our DFT code's match a calculation with all the electrons."}, "notes": ["Sites are numbered by element in the order of the structure's list, and are given only where an element's atoms differ by 0.05 e or more.", "A Bader charge is not an oxidation state: in a salt it's usually smaller, and in an alloy it also counts how the atoms share the space.", "Our own script averages the atoms' charges, and gives any maximum of the density on a bond between two like atoms of a non-metal or metalloid to those atoms.", "The remaining notes are on the crystal's structure and ground state.", "The gap in r²SCAN+rVV10 is typically 20 to 30% too narrow, by our tests."], "values": {"mean_charges_e": {"Na": 0.89, "C": 1.08, "O": -1.28, "N": -0.49, "H": 0.62}, "charges_of_unlike_sites_e": {"N1": -0.18, "N2": -0.7, "N3": -0.6}, "mean_basin_volumes_Å3": {"Na": 8.2, "C": 6.4, "O": 19.0, "N": 12.9, "H": 1.9}}, "structure": {"cell": {"a": 6.698, "b": 14.141, "c": 7.087, "beta": 86.78}, "sites": [["Na", "4g", 0, 0.2484, 0], ["C", "4h", 0, 0.0907, 0.5], ["C", "4h", 0, 0.1929, 0.5], ["O", "4i", 0.3551, 0, 0.2473], ["O", "8j", 0.2537, 0.1326, 0.9742], ["N", "8j", 0.0239, 0.334, 0.589], ["N", "8j", 0.0412, 0.246, 0.6495], ["N", "8j", 0.0918, 0.046, 0.6383], ["H", "8j", 0.0843, 0.4436, 0.697], ["H", "8j", 0.2166, 0.1062, 0.8538], ["H", "8j", 0.2158, 0.4212, 0.9471]], "relaxed_in": "r²SCAN+rVV10", "starting_structure": "a calculated one from the Materials Cloud three-dimensional crystals database, as copied in the data set Massive Atomic Diversity"}, "ground_state": {"method": "r²SCAN+rVV10", "program": "our DFT code", "energy_above_hull_meV_per_atom": 233, "magnetic_order": "none"}, "run_times": {"this_property": ["Our DFT code, r²SCAN+rVV10 single point with Bader charges (36 atoms, 135 k-points): 19 s on 16 vCPUs (AMD EPYC)."]}}